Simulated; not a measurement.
{"formula": "V5W7", "space_group": "C2/m", "property": "optical response and colour of a metal", "method": {"name": "r²SCAN", "program": "dft", "known_error": "In our tests on 21 metals, its reflectance near 633 nm missed the measured one by 4 percentage points in the median, but by 19 to 28 in copper, TiN and AuAl₂, and in an earlier test by 38 in VN."}, "notes": ["The spectrum is that of independent particles, without local fields or spin–orbit coupling. The free electrons' damping isn't calculated, but taken as 0.1 eV. The transitions between bands are smeared by 0.1 eV, and their lifetimes, which would smooth peaks and dips, are left out.", "A reflectance is a flat surface's at normal incidence, and the colour is that of its mirror reflection in daylight. They and ε are means over polarisations. The film is free-standing and has that mean ε, and the sunlight is AM1.5G. The sphere is far smaller than the wavelength, and a value for a range is a mean over photon energy.", "The lowest plasmon is taken as the first energy at which ε₁ rises through zero with an ε₂ under 2, or under 5 if that zero is sharp. The strongest peak of energy loss can lie far higher. Over 8 eV ε₁ often grazes zero, so the plasmon can be many eV wide, and another zero could have counted. Its energy hasn't been tested against measurement."], "structure": {"cell": {"a": 13.079, "b": 3.093, "c": 8.751, "beta": 90.22}, "sites": [["V", "2a", 0, 0, 0], ["V", "4i", 0.1667, 0, 0.7475], ["V", "4i", 0.3313, 0, 0.4991], ["W", "2c", 0, 0, 0.5], ["W", "4i", 0.1686, 0, 0.2534], ["W", "4i", 0.3344, 0, 0.001], ["W", "4i", 0.4982, 0, 0.2496]], "relaxed_in": "r²SCAN", "starting_structure": "a calculated one from the Alexandria database"}, "values": {"unscreened_plasma_energy_of_free_electrons_eV": 6.55, "least_unscreened_plasma_energy_over_polarisations_eV": 6.23, "polarisation_of_plasmon_and_onset": "none, as they are those of the mean ε", "lowest_plasmon_eV": 15.9, "interband_onset_eV": null, "reflectance_percent": {"450 nm": 55, "550 nm": 55, "633 nm": 58, "650 nm": 58}, "permittivity_at_633_nm": {"ε1": -0.8, "ε2": 25}, "interband_ε2": {"0.5 eV": 53, "0.75 eV": 38, "1 eV": 31, "1.25 eV": 30, "1.5 eV": 29, "2 eV": 24, "3 eV": 21, "5 eV": 20}, "plasmonic_quality_−ε1/ε2_at_633_nm": 0.03, "colour_CIELAB": {"L*": 79, "a*": 2, "b*": 0, "C*": 2}, "sunlight_absorbed_by_an_opaque_piece_percent": 36, "daylight_through_a_10_nm_film_percent": 19, "width_of_hyperbolic_range_eV": 0.0, "absorption_of_a_small_sphere_in_water_um2_per_um3": {"400 to 700 nm": 11, "700 to 1350 nm": 4.4}, "mean_interband_ε2_from_800_to_2500_nm": 35}, "ground_state": {"method": "r²SCAN", "program": "dft", "energy_above_hull_meV_per_atom": 12, "magnetic_order": "none"}, "notes_on_the_results": {"notes": ["The free electrons' plasma energy is 6.55 eV (6.9 along b, 6.5 nearly perpendicular to the bc plane and 6.2 at 4° from c). The mean ε₁ first rises through zero at 2.05 eV, but with an ε₂ of 24 that is too damped to count as a plasmon. The lowest zero that is sharp, or has little loss, is the plasmon at 15.90 eV.", "The mean ε₂ of the transitions between bands is already over 1 at 0.3 eV, the lowest energy that is looked at, so no onset is given. A clear window, in which it stays under 1 just above the plasmon, is looked for only where the plasmon lies under 5 eV.", "The absorption of a small sphere of it in water has no strong, clear peak between 0.5 and 5 eV, but rises to 27 μm² per μm³ by 5 eV. The sphere's plasmon needs ε₁ near −3.5 and a small ε₂.", "From 2.92 eV to 3.71 eV, ε₁ is negative for one polarisation and positive for another, and that is the widest of several such stretches. But to count as hyperbolic it has to be larger in size than ε₂ in both, and no such range is 0.05 eV wide. Within that stretch it comes nearest at 3.12 eV, where ε is −0.71 + 21i at 32° from c and 0.89 + 20i at 32° from a."]}, "run_times": {"this_property": ["r²SCAN single point with independent-particle optics (12 atoms, 400 k-points, 199 bands, k·p interpolation between the k-points): 2.0 min on 16 vCPUs (AMD EPYC)."]}}